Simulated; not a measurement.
{"series": "Molecular crystals with Si bonded to I, Si, and no metal", "what_changes": "the molecule", "about": "These values are gathered from the members' own records, and the series may have further members that aren't given here. A pair of members is compared in the methods that have both. The methods disagree on it if two put it in opposite orders, each by more than any stated margin, and it's otherwise too close to tell if one is within that margin. Signs are counted likewise. A percentage is null where the mean size is within the margin. Agreement between methods doesn't show that they're right.", "quantities": [{"quantity": "the static energy of sublimation, in kJ/mol", "methods_and_checks": ["Plane-wave PAW DFT in VASP 6.6.1, at 520 eV, without spin–orbit coupling. rev-vdW-DF2 relaxed the crystal, with its cell and in its starting symmetry unless a mode at Γ proved clearly unstable, and the free molecule. r²SCAN-D4, r²SCAN+rVV10 and, in all but the dearest crystals, PBE0-D4 are single points on those structures. The compound is taken to stay this crystal and to evaporate whole: melting, other crystal forms, the loss of a ligand and decomposition weren't calculated, so a value doesn't show that it can be sublimed. In a check against measurements, rev-vdW-DF2 met our marks for enthalpies and temperatures, but missed our mark for changes between like compounds. They're mostly halides, carbonyls, cyclopentadienyls and β-diketonates, with no amide or alkoxide. Some vibrations, single points and gases' shapes were redone after its first scores. On 69 measured crystals the enthalpy's mean error was 13% in rev-vdW-DF2, 13% in r²SCAN-D4, 19% in r²SCAN+rVV10 and 11% in PBE0-D4, with biases of +8%, +3%, +17% and +3%. Part of that is the measurements', as two of one compound differ by 13% on average, in the 39 that have several. In rev-vdW-DF2 the change between 92 like pairs was off by 14 kJ/mol (81% of its mean size), with the right sign in 40 of the 53 changes of 10 kJ/mol or more. On 29, the kelvins at which a measured pressure is reached were off by 8%, 12%, 8% and 12%, in that order of methods, and the pressures by a mean 1.0, 1.6, 1.0 and 1.7 powers of ten. For the 16 metal-organics, hypothetical packings included, log10 of the calculated pressure over the measured one averaged +1.2, +1.9, +0.1 and +2.4, and 9 M(acac)3's entropies of sublimation were 12 to 20% too high, which r²SCAN+rVV10's high enthalpies offset. Hypothetical packings were off by 24% in 25 enthalpies and 15% in 6 temperatures, in rev-vdW-DF2. The worst temperature, ZrBr4's, was off by -44%."], "members": [{"member": "Si2I6 (I[Si](I)(I)[Si](I)(I)I) in Pnma, COD 2004953", "note": "A second DFT program, our DFT code, repeated 44 early crystals' static energies on the same structures. It differed by a mean 1.5% in r²SCAN+rVV10, but was always lower in rev-vdW-DF2: by 4 to 7% for compounds with carbon, and by up to 18% for halides.", "rev-vdW-DF2": 120.9, "r²SCAN-D4": 90.7, "r²SCAN+rVV10": 107.3, "PBE0-D4": 133.5}, {"member": "Si2I6 (I[Si](I)(I)[Si](I)(I)I) in R-3, COD 2019712", "note": "A second DFT program, our DFT code, repeated 44 early crystals' static energies on the same structures. It differed by a mean 1.5% in r²SCAN+rVV10, but was always lower in rev-vdW-DF2: by 4 to 7% for compounds with carbon, and by up to 18% for halides.", "rev-vdW-DF2": 119.0, "r²SCAN-D4": 89.3, "r²SCAN+rVV10": 105.9, "PBE0-D4": 132.2}], "agreement": {"margin": 2.0, "all methods": {"on_each_member's_sign": {"agree": 2, "disagree": 0}, "on_each_pair's_order": {"agree": 0, "disagree": 0, "too_close_to_tell": 1}}, "r²SCAN-D4 against rev-vdW-DF2": {"on_each_member's_sign": {"agree": 2, "disagree": 0}, "on_each_pair's_order": {"agree": 0, "disagree": 0, "too_close_to_tell": 1}, "mean_difference": -30.0, "mean_absolute_difference_as_percent_of_the_mean_size": 25.0, "mean_absolute_difference_in_changes_between_members_as_percent_of_their_mean_size": null}, "r²SCAN+rVV10 against rev-vdW-DF2": {"on_each_member's_sign": {"agree": 2, "disagree": 0}, "on_each_pair's_order": {"agree": 0, "disagree": 0, "too_close_to_tell": 1}, "mean_difference": -13.4, "mean_absolute_difference_as_percent_of_the_mean_size": 11.1, "mean_absolute_difference_in_changes_between_members_as_percent_of_their_mean_size": null}, "PBE0-D4 against rev-vdW-DF2": {"on_each_member's_sign": {"agree": 2, "disagree": 0}, "on_each_pair's_order": {"agree": 0, "disagree": 0, "too_close_to_tell": 1}, "mean_difference": 12.9, "mean_absolute_difference_as_percent_of_the_mean_size": 10.8, "mean_absolute_difference_in_changes_between_members_as_percent_of_their_mean_size": null}}}, {"quantity": "the temperature at which the crystal's vapour pressure is 133 Pa, in K", "methods_and_checks": ["Plane-wave PAW DFT in VASP 6.6.1, at 520 eV, without spin–orbit coupling. rev-vdW-DF2 relaxed the crystal, with its cell and in its starting symmetry unless a mode at Γ proved clearly unstable, and the free molecule. r²SCAN-D4, r²SCAN+rVV10 and, in all but the dearest crystals, PBE0-D4 are single points on those structures. The compound is taken to stay this crystal and to evaporate whole: melting, other crystal forms, the loss of a ligand and decomposition weren't calculated, so a value doesn't show that it can be sublimed. Every method shares rev-vdW-DF2's harmonic vibrations. The crystal has no thermal expansion or disorder, which overstates the entropy of sublimation and the pressure. The gas is ideal, with one conformer and any mirror image. Above its melting point the real pressure is the liquid's, which is lower. In a check against measurements, rev-vdW-DF2 met our marks for enthalpies and temperatures, but missed our mark for changes between like compounds. They're mostly halides, carbonyls, cyclopentadienyls and β-diketonates, with no amide or alkoxide. Some vibrations, single points and gases' shapes were redone after its first scores. On 69 measured crystals the enthalpy's mean error was 13% in rev-vdW-DF2, 13% in r²SCAN-D4, 19% in r²SCAN+rVV10 and 11% in PBE0-D4, with biases of +8%, +3%, +17% and +3%. Part of that is the measurements', as two of one compound differ by 13% on average, in the 39 that have several. In rev-vdW-DF2 the change between 92 like pairs was off by 14 kJ/mol (81% of its mean size), with the right sign in 40 of the 53 changes of 10 kJ/mol or more. On 29, the kelvins at which a measured pressure is reached were off by 8%, 12%, 8% and 12%, in that order of methods, and the pressures by a mean 1.0, 1.6, 1.0 and 1.7 powers of ten. For the 16 metal-organics, hypothetical packings included, log10 of the calculated pressure over the measured one averaged +1.2, +1.9, +0.1 and +2.4, and 9 M(acac)3's entropies of sublimation were 12 to 20% too high, which r²SCAN+rVV10's high enthalpies offset. Hypothetical packings were off by 24% in 25 enthalpies and 15% in 6 temperatures, in rev-vdW-DF2. The worst temperature, ZrBr4's, was off by -44%."], "members": [{"member": "Si2I6 (I[Si](I)(I)[Si](I)(I)I) in Pnma, COD 2004953", "note": "A second DFT program, our DFT code, repeated 44 early crystals' static energies on the same structures. It differed by a mean 1.5% in r²SCAN+rVV10, but was always lower in rev-vdW-DF2: by 4 to 7% for compounds with carbon, and by up to 18% for halides.", "rev-vdW-DF2": 472.0, "r²SCAN-D4": 347.0, "r²SCAN+rVV10": 415.0, "PBE0-D4": 524.0}, {"member": "Si2I6 (I[Si](I)(I)[Si](I)(I)I) in R-3, COD 2019712", "note": "A second DFT program, our DFT code, repeated 44 early crystals' static energies on the same structures. It differed by a mean 1.5% in r²SCAN+rVV10, but was always lower in rev-vdW-DF2: by 4 to 7% for compounds with carbon, and by up to 18% for halides.", "rev-vdW-DF2": 463.0, "r²SCAN-D4": 341.0, "r²SCAN+rVV10": 409.0, "PBE0-D4": 519.0}], "agreement": {"margin": 5.0, "all methods": {"on_each_member's_sign": {"agree": 2, "disagree": 0}, "on_each_pair's_order": {"agree": 0, "disagree": 0, "too_close_to_tell": 1}}, "r²SCAN-D4 against rev-vdW-DF2": {"on_each_member's_sign": {"agree": 2, "disagree": 0}, "on_each_pair's_order": {"agree": 1, "disagree": 0}, "mean_difference": -124.0, "mean_absolute_difference_as_percent_of_the_mean_size": 26.4, "mean_absolute_difference_in_changes_between_members_as_percent_of_their_mean_size": 33.3}, "r²SCAN+rVV10 against rev-vdW-DF2": {"on_each_member's_sign": {"agree": 2, "disagree": 0}, "on_each_pair's_order": {"agree": 1, "disagree": 0}, "mean_difference": -55.5, "mean_absolute_difference_as_percent_of_the_mean_size": 11.9, "mean_absolute_difference_in_changes_between_members_as_percent_of_their_mean_size": 33.3}, "PBE0-D4 against rev-vdW-DF2": {"on_each_member's_sign": {"agree": 2, "disagree": 0}, "on_each_pair's_order": {"agree": 0, "disagree": 0, "too_close_to_tell": 1}, "mean_difference": 54.0, "mean_absolute_difference_as_percent_of_the_mean_size": 11.6, "mean_absolute_difference_in_changes_between_members_as_percent_of_their_mean_size": 44.4}}}]}